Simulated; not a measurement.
{"step": "N(CH3)2* → CH3NCH2* + H*", "face": "Rh(111)", "about": "Part of a network of reactions for the thermal atomic layer deposition of Rh on itself. The slab was cut from the crystal at rev-vdW-DF2's lattice (a = 3.811 Å), and is 6.6 Å thick, with its lowest 50% of atoms held. In rev-vdW-DF2's tests of this slab with Cl, CO and an adatom, a finer k-mesh than the energies' moved an energy of adsorption by up to 0.01 eV (0.6%), a wider cell (where the site was the same) by 0.04 eV (2.1%), and more held layers by 0.06 eV (3.0%), where the percentages are of those energies' mean size. The clean slab has no moment in rev-vdW-DF2, but r²SCAN+rVV10 has a magnetic state that is 3 meV an atom lower, which isn't used.", "method": "Plane-wave PAW DFT in our DFT code. rev-vdW-DF2 made the structures and vibrations, from starts that learned potentials proposed, and r²SCAN+rVV10, optB88-vdW and RPBE are single points on those structures. optB88-vdW is close kin to rev-vdW-DF2, so their agreement shows little, and RPBE has no dispersion, so it binds large fragments too weakly. A star marks what is adsorbed. Each fragment is alone in its cell on a clean face, where a film that grows is crowded and rough. Energies are electronic, with no zero-point energy unless they say so. The slab is Rh64, with its lowest 32 atoms held, in a cell of 1.01 nm² by 22.5 Å, with a dipole correction. Its k-mesh is 2×2 shifted for structures and 3×3 shifted for energies, which are extrapolated from a Gaussian smearing of 0.2 eV. Each energy had a search for lower electronic states. rev-vdW-DF2's also tested for a magnet, and the other methods have spin only where it found one. Wavenumbers are with the slab held still, so by the reduced mass the stretch of a bond to one of its atoms is too low, by up to about half where that atom is much the lighter. Reactants and products are each at their lowest found, and apart, from runs that aren't among those timed here. Atoms count as bonded within 1.22 times the sum of their covalent radii plus 0.1 Å, and hollows of different stacking aren't told apart.", "search": "The learned potential PET-MAD began 18 scans and 40 guesses with the bonds half made, and refined the lowest, which it also tried at 24 other places. Another learned potential climbed from 32 copies of the lowest tops. DFT tried 1 of the lowest paths, and a lower one may exist. Moves between sites and conformers are taken to be faster than the step. One calculator jumped between all these structures, which is the likely cause of any warning on its trajectory's energy.", "known_errors": ["Against 15 barriers of small molecules on Ru, Rh, Ir and NiAl, derived from measurements (three are those of functionals that match molecular beams, one of them RPBE), the mean absolute error was 0.41 eV (46% of the mean size) in rev-vdW-DF2, 0.50 (55%) in r²SCAN+rVV10, 0.35 (39%) in optB88-vdW and 0.16 (18%) in RPBE. On average rev-vdW-DF2 put the 7 from the gas 0.56 eV (77%) too low, the 5 splittings on the surface 0.29 eV (31%) too low and the 3 recombinations 0.28 eV (22%) too high. In rev-vdW-DF2, 29 differences between them of over 0.2 eV (0.87 on average) were 58% off, and 86% had the right sign. So rev-vdW-DF2 missed our pass mark (0.2 eV and 25%, with differences under 50% off and 85% right in sign). RPBE met it. Trends between faces are barely tested. No measured case had a halogen, a precursor or a large ligand, or was on Mo or a silicide.", "A random 162 steps were searched again on PET-MAD alone, about three times as hard and from another seed. In rev-vdW-DF2 its top was over 0.1 eV lower (about 14% of a typical barrier) in 24, and that much higher in 11. Only 10 of the lower ones were converged saddles that lead to the products, and those were at most 0.5 eV lower.", "As a test of the program alone, VASP made r²SCAN+rVV10 single points on the same structures for 1099 steps of smaller fragments without spin. Its barriers differed from our DFT code's by a mean 0.004 eV (0.6% of their mean size), and by at most 0.03."], "outcome": "The top is a saddle that was converged on DFT's forces, with a negative curvature along its mode. DFT relaxations from its two sides gave the structures before and after it. Those could stop at 0.05 eV/Å, so either may be a shelf and no true minimum.", "top_above_the_reactants_eV": {"rev-vdW-DF2": 0.45, "r²SCAN+rVV10": 0.46, "optB88-vdW": 0.54, "RPBE": 0.53, "range": "0.09 eV, 18% of their mean size (0.09 eV without RPBE)"}, "reaction_energy_eV": {"rev-vdW-DF2": -0.31, "r²SCAN+rVV10": -0.35, "optB88-vdW": -0.24, "RPBE": -0.22, "range": "0.13 eV, 46% of their mean size (0.11 eV without RPBE)", "signs": "agree"}, "rates": {"about": "By transition-state theory, at kT/h over the highest in free energy of the top and the two sides, with no tunnelling, diffusion or count of equivalent paths. Where two fragments meet, a constant is per site, and is to be multiplied by both coverages. The adsorbate's atoms vibrate harmonically on a rigid slab, with imaginary modes and those under 50 cm⁻¹ raised to that, which understates the entropy of what is loosely bound.", "°C": [200, 300, 400], "forward": {"rev-vdW-DF2_zero_point_change_to_the_top_eV": -0.12, "rev-vdW-DF2_prefactor_over_the_top_at_300_°C_per_s": "5.4e+12", "log10_rate_constant_per_s": {"rev-vdW-DF2": [9.2, 9.8, 10.3], "r²SCAN+rVV10": [9.1, 9.8, 10.3], "optB88-vdW": [8.2, 9.1, 9.7], "RPBE": [8.4, 9.2, 9.8], "range": [1.0, 0.7, 0.6], "range_without_RPBE": [1.0, 0.7, 0.6]}}, "backward": {"rev-vdW-DF2_zero_point_change_to_the_top_eV": 0.0, "rev-vdW-DF2_prefactor_over_the_top_at_300_°C_per_s": "1.6e+13", "log10_rate_constant_per_s": {"rev-vdW-DF2": [5.0, 6.4, 7.5], "r²SCAN+rVV10": [4.5, 6.1, 7.2], "optB88-vdW": [4.8, 6.4, 7.4], "RPBE": [5.1, 6.6, 7.6], "range": [0.6, 0.5, 0.4], "range_without_RPBE": [0.5, 0.3, 0.3]}}}, "in_rev-vdW-DF2": {"apart": {"N(CH3)2*": "N to 2 Rh", "CH3NCH2*": "C to 1 Rh; N to 2 Rh", "H*": "H to 3 Rh"}, "along_the_path": {"before": {"eV_against_the_top_on_the_structures_mesh": -0.44, "parting_C1–H3_Å": 1.11, "bonded": "N to 2 Rh"}, "top": {"eV_against_the_top_on_the_structures_mesh": 0.0, "parting_C1–H3_Å": 1.47, "bonded": "C to 1 Rh; H to 1 Rh; N to 2 Rh"}, "after": {"eV_against_the_top_on_the_structures_mesh": -0.77, "parting_C1–H3_Å": 2.63, "bonded": "C to 1 Rh; H to 3 Rh; N to 2 Rh"}}, "at_the_top": {"bonds_to_the_slab_Å": {"C1–Rh(s)": [2.2], "H3–Rh(s)": [1.61], "N5–Rh(s)": [2.07, 2.08]}, "own_bonds_Å": {"C1–H2": 1.1, "C1–H4": 1.11, "C1–N5": 1.46, "N5–C6": 1.47, "C6–H7": 1.1, "C6–H8": 1.1, "C6–H9": 1.1}, "bader_charge_e": -0.17, "bader_charges_e": {"C1": 0.2, "H2": 0.05, "H3": 0.05, "H4": 0.04, "N5": -0.89, "C6": 0.31, "H7": 0.02, "H8": 0.03, "H9": 0.02}, "work_function_eV": {"clean": 5.43, "with_it": 4.54}, "d_band_centre_of_the_bonded_atoms_when_clean_eV": -1.77, "largest_move_of_a_slab_atom_Å": 0.12, "wavenumbers_cm-1": "790i 130 165 177 200 231 284 387 421 636 810 903 1037 1063 1121 1149 1209 1376 1397 1401 1419 1955 2883 2885 2956 2962 2969", "structure_Å": "C1 0.00 0.00 2.15; H2 -0.97 0.29 2.58; H3 0.59 1.21 1.55; H4 0.80 0.13 2.90; N5 0.00 -1.38 1.68; C6 0.00 -2.35 2.79; H7 0.90 -2.20 3.41; H8 0.01 -3.37 2.39; H9 -0.90 -2.21 3.41; Rh(s) 0.00 0.81 0.10; Rh(s) -1.31 -1.57 0.09; Rh(s) 1.35 -1.57 0.10"}}, "run_times": ["a search for a fragment's poses with the learned potential PET-MAD (73 atoms): 689 s on 16 vCPUs (AMD EPYC).", "a search for a step's saddles with the learned potential PET-MAD (73 atoms): 385 s on 16 vCPUs (AMD EPYC).", "rev-vdW-DF2 search for a saddle and its ends in our DFT code, with the learned potential PET-MAD choosing the steps (73 atoms): 375 s on 16 vCPUs (AMD EPYC).", "rev-vdW-DF2 relaxation of a slab in our DFT code (64 atoms): 27 s on 16 vCPUs (AMD EPYC).", "rev-vdW-DF2 single point on a slab in our DFT code, with a search for lower electronic states, 3 runs (64 to 73 atoms): 21 to 361 s each on 16 vCPUs (AMD EPYC).", "r²SCAN+rVV10 single point on a slab in our DFT code, with a search for lower electronic states, 2 runs (64 to 73 atoms): 103 to 232 s each on 16 vCPUs (AMD EPYC).", "optB88-vdW single point on a slab in our DFT code, with a search for lower electronic states, 2 runs (64 to 73 atoms): 43 to 66 s each on 16 vCPUs (AMD EPYC).", "RPBE single point on a slab in our DFT code, with a search for lower electronic states, 2 runs (64 to 73 atoms): 26 to 59 s each on 16 vCPUs (AMD EPYC).", "searches for saddles and their ends with a learned potential, and not DFT (73 atoms): 17 s on one shared H100.", "rev-vdW-DF2 force constants of an adsorbate by finite differences in our DFT code, 2 runs (73 atoms): 429 to 540 s each on 16 vCPUs (AMD EPYC)."]}